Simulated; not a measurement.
{"formula": "Ti2Zn3Ga", "space_group": "Pmm2", "property": "optical response and colour of a metal", "method": {"name": "r²SCAN", "program": "dft", "known_error": "In our tests on 21 metals, its reflectance near 633 nm missed the measured one by 4 percentage points in the median, but by 19 to 28 in copper, TiN and AuAl₂, and in an earlier test by 38 in VN."}, "notes": ["The spectrum is that of independent particles, without local fields or spin–orbit coupling. The free electrons' damping isn't calculated, but taken as 0.1 eV. The transitions between bands are smeared by 0.1 eV, and their lifetimes, which would smooth peaks and dips, are left out.", "A reflectance is a flat surface's at normal incidence, and the colour is that of its mirror reflection in daylight. They and ε are means over polarisations. The film is free-standing and has that mean ε, and the sunlight is AM1.5G. The sphere is far smaller than the wavelength, and a value for a range is a mean over photon energy.", "The lowest plasmon is taken as the first energy at which ε₁ rises through zero with an ε₂ under 2, or under 5 if that zero is sharp. The strongest peak of energy loss can lie far higher. Over 8 eV ε₁ often grazes zero, so the plasmon can be many eV wide, and another zero could have counted. Its energy hasn't been tested against measurement."], "structure": {"cell": {"a": 2.927, "b": 4.214, "c": 7.283}, "sites": [["Ti", "1a", 0, 0, 0], ["Ti", "1b", 0, 0.5, 0.4946], ["Zn", "1c", 0.5, 0, 0.3348], ["Zn", "1c", 0.5, 0, 0.666], ["Zn", "1d", 0.5, 0.5, 0.8263], ["Ga", "1d", 0.5, 0.5, 0.1623]], "relaxed_in": "r²SCAN", "starting_structure": "a calculated one from the Alexandria database"}, "values": {"unscreened_plasma_energy_of_free_electrons_eV": 3.1, "least_unscreened_plasma_energy_over_polarisations_eV": 2.32, "polarisation_of_plasmon_and_onset": "along a", "lowest_plasmon_eV": 15.46, "interband_onset_eV": null, "reflectance_percent": {"450 nm": 39, "550 nm": 43, "633 nm": 48, "650 nm": 49}, "permittivity_at_633_nm": {"ε1": 1.3, "ε2": 15}, "interband_ε2": {"0.5 eV": 34, "0.75 eV": 33, "1 eV": 34, "1.25 eV": 30, "1.5 eV": 23, "2 eV": 15, "3 eV": 11, "5 eV": 22}, "colour_CIELAB": {"L*": 72, "a*": 2, "b*": 5, "C*": 6}, "sunlight_absorbed_by_an_opaque_piece_percent": 48, "daylight_through_a_10_nm_film_percent": 32, "width_of_hyperbolic_range_eV": 0.0, "absorption_of_a_small_sphere_in_water_um2_per_um3": {"400 to 700 nm": 15, "700 to 1350 nm": 5.4}, "mean_interband_ε2_from_800_to_2500_nm": 31}, "ground_state": {"method": "r²SCAN", "program": "dft", "energy_above_hull_meV_per_atom": 43, "magnetic_order": "none"}, "notes_on_the_results": {"notes": ["The free electrons' plasma energy is 3.10 eV (4.1 along a, 2.5 along b and 2.3 along c). The plasmon is given for light polarised along a, where the crystal conducts best. That polarisation's ε₁ first rises through zero at 2.16 eV, but with an ε₂ of 12 that is too damped to count as a plasmon. The lowest zero that is sharp, or has little loss, is the plasmon at 15.46 eV.", "Up to 8 eV, the mean ε₂ of the transitions between bands has a local peak of 23 at 4.9 eV. For light polarised along a, the ε₂ of the transitions between bands is already over 1 at 0.3 eV, the lowest energy that is looked at, so no onset is given. A clear window, in which it stays under 1 just above the plasmon, is looked for only where the plasmon lies under 5 eV.", "At 633 nm, by axis, ε is −1.3 + 13i along a, 2.5 + 17i along b and 2.8 + 17i along c.", "The absorption of a small sphere of it in water has no strong, clear peak between 0.5 and 5 eV. The sphere's plasmon needs ε₁ near −3.5 and a small ε₂.", "From 0.44 eV to 2.16 eV, ε₁ is negative for one polarisation and positive for another, and that is the widest of several such stretches. But to count as hyperbolic it has to be larger in size than ε₂ in both, and no such range is 0.05 eV wide. Within that stretch it comes nearest at 0.76 eV, where ε is −20 + 40i along a, 25 + 33i along b and 20 + 32i along c."]}, "run_times": {"this_property": ["r²SCAN single point with independent-particle optics (6 atoms, 600 k-points, 150-point k-mesh for the optics, 76 bands, k·p interpolation between the k-points): 64 s on 4 vCPUs (AMD EPYC)."]}}